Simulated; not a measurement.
{"formula": "K2Ag2NpSe4", "space_group": "C2/m", "property": "refractive index and optical absorption", "method": {"name": "r²SCAN+rVV10 by independent particles, moved to HSE06's gap, without excitons, local fields, phonons or spin–orbit coupling", "program": "dft", "known_error": "We have no test on magnets, and in our tests on 54 other crystals with direct gaps over 1.2 eV, it missed the refractive index measured below the gap by 3% on average."}, "notes": ["In a magnet one shift for all transitions is crude, and those within an ion's own shell, which colour many such crystals, are missing. With Np, spin–orbit coupling could lower the edge by anything from almost nothing to about 1.2 eV, and no value from this spectrum is corrected for that. If p, d or f levels of Np form a band edge, spin–orbit coupling mixes them, which can brighten a weak or forbidden transition, though not one that parity forbids, and can shrink the spread between polarisations. r²SCAN+rVV10 misplaces the f levels of Np, so the transitions from or to them are unreliable.", "Spin–orbit coupling, which is left out, splits a partly filled f shell, and may change the gap and this spectrum markedly.", "The onsets share the error of HSE06's gap. We have no test on such magnets, and in our tests on four magnetic dioxides of actinides HSE06 missed the measured gap by 0.3 eV on average.", "The remaining notes are on the crystal's structure and ground state.", "A partly filled 5f shell has several states in r²SCAN, and a calculation can end in one that is up to 0.1 eV per atom above the lowest, with another gap and another ranking of the magnetic orders.", "The ground state's moments on neptunium are the spins alone, without the orbital moments that spin–orbit coupling brings. The real moments on neptunium, and their order, may be quite different, or they may vanish.", "r²SCAN puts the filled 5f levels of neptunium too high and the empty ones too low, so the real gap may be much wider than r²SCAN's.", "r²SCAN+rVV10 can choose the wrong magnetic order, or give one to a crystal that really has none."], "caution": "Some of these results are doubtful; see the notes after them.", "structure": {"cell": {"a": 15.285, "b": 4.207, "c": 7.876, "beta": 110.7}, "sites": [["K", "4i", 0.1345, 0, 0.5718], ["Ag", "4i", 0.3174, 0, 0.016], ["Np", "2a", 0, 0, 0], ["Se", "4i", 0.195, 0, 0.2036], ["Se", "4i", 0.4905, 0, 0.2436]], "relaxed_in": "r²SCAN+rVV10", "starting_structure": "a calculated one from the Alexandria database"}, "values": {"refractive_index_at_long_wavelengths": 2.51, "electronic_permittivity": 6.32, "refractive_index_at_589_nm": 2.85, "refractive_index_at_589_nm_by_polarisation": {"perpendicular to the ab plane": 2.58, "at 10° from b": 2.87, "at 10° from a": 3.07}, "birefringence_at_long_wavelengths": 0.269, "birefringence_at_589_nm": 0.485, "abbe_number": null, "onset_of_direct_absorption_at_1_per_μm_eV": 1.67, "onset_above_band_gap_eV": 0.3, "onset_of_direct_absorption_at_10_per_μm_eV": 2.33, "direct_absorption_at_589_nm_per_μm": 4.6, "efficiency_of_an_ideal_solar_cell_0.5_μm_thick_by_direct_absorption_percent": 24.1}, "ground_state": {"method": "r²SCAN+rVV10", "program": "dft", "energy_above_hull_meV_per_atom": 0, "magnetic_order": "antiferromagnetic"}, "notes_on_the_results": {"notes": ["Every transition is moved up by 0.72 eV, which makes the least direct gap 1.54 eV, as in HSE06. The band gap in HSE06 is 1.37 eV, and without phonons nothing is absorbed between the two.", "The transition across r²SCAN+rVV10's least direct gap is forbidden or nearly so: its Kane energy 2|p|²/m is under 0.01 eV. The first transition at that point whose mean Kane energy is 1 eV or more lies 2.19 eV higher.", "Some polarisation reaches 1 per μm at 1.56 eV, and at 1.97 eV all of them do, a spread of 0.41 eV. The first polarisation lies at 10° from b and the last at 8° from c, 84° apart.", "Up to 9 eV, the mean ε₂, smoothed by 0.1 eV, has peaks of 6.2 at 4.4 eV, 5.8 at 5.0 eV and 6.6 at 6.8 eV.", "Light of 589 nm lies above the direct gap, so the index there is the real part of a complex one, which we haven't tested and which can change fast with the wavelength. The mean index rises by 0.0027 from 656 to 486 nm, for an Abbe number of 688.5, which doesn't count, since the crystal absorbs at or near those wavelengths.", "Sunlight (AM1.5G) offers 33.9 mA/cm² above the band gap of 1.37 eV, of which a film 500 nm thick on a mirror, with no reflection at its front, absorbs 24.5 by direct transitions. With only the radiative loss of a perfect absorber with that gap, a film's efficiency would be 24.1%."]}, "run_times": {"this_property": ["HSE06 single point with band energies (18 atoms, 3×3×3 k-mesh, bands at 8 k-points, spin-polarised): 15 min on 32 vCPUs (Intel Xeon).", "PBEsol+U single point, 2 runs (18 atoms, 8 k-points, spin-polarised): 36 s to 7.2 min each on 4 vCPUs (Intel Xeon).", "PBEsol+U search for the lowest filling of the orbitals (18 atoms, 8 k-points, spin-polarised, light settings): 7.6 min on 4 vCPUs (Intel Xeon).", "HSE06 single point with band energies, with its SCF unconverged, 2 runs (18 atoms, 3×3×3 k-mesh, bands at 8 k-points, spin-polarised): 5.6 to 8.6 min each on 32 vCPUs (Intel Xeon).", "r²SCAN+rVV10 single point with independent-particle optics, with its SCF unconverged (18 atoms, 100 k-points, 110 empty bands, spin-polarised): 7.2 min on 16 vCPUs (Intel Xeon).", "r²SCAN+rVV10 single point with independent-particle optics, 2 runs (18 atoms, 100 k-points, spin-polarised): 13 min (1 k-point for the optics, 52 empty bands) and 53 min (110 empty bands, k·p interpolation between the k-points) on 16 vCPUs.", "Together these used 36 vCPU-hours."]}}